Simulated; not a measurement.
{"formula": "Ca2MnCrN4", "space_group": "Pmmn", "property": "magnetic moments under pressure", "method": {"name": "r²SCAN, from cells of slightly less and more volume with the shape and atoms relaxed, at 0 K", "program": "dft", "known_error": "In our tests of r²SCAN on three strongly magnetic metals, the net moment's fall with pressure was within 12% of the measured one in two of them, but three times too small in YFe₂, and in 29 crystals whose d ln m/d ln V was 1 or more, another meta-GGA found no magnetic order in half, and typically differed by a factor of two in the rest."}, "notes": ["The remaining notes are on the crystal's structure and ground state.", "r²SCAN can give a metal moments that are too large, or that the real one lacks, and can choose the wrong order."], "caution": "Some of these results are doubtful; see the notes after them.", "values": {"log_moment_slope_with_log_volume": 0.37, "hydrostatic_bulk_modulus_GPa": 113}, "structure": {"origin_choice": 2, "cell": {"a": 5.526, "b": 6.746, "c": 5.696}, "sites": [["Ca", "4e", 0.25, 0.497, 0.2302], ["Mn", "2a", 0.25, 0.25, 0.7675], ["Cr", "2b", 0.25, 0.75, 0.7974], ["N", "4e", 0.25, 0.5273, 0.6423], ["N", "4f", -0.0051, 0.25, 1.0107]], "relaxed_in": "r²SCAN", "starting_structure": "a calculated one from the Alexandria database"}, "ground_state": {"method": "r²SCAN", "program": "dft", "energy_above_hull_meV_per_atom": 81, "magnetic_order": "antiferromagnetic"}, "notes_on_the_results": {"notes": ["With 2% less and more volume (steps of 0.02 in ln V), and the shape and atoms relaxed, in the same magnetic order, the pressure changes by +2.33 and −2.19 GPa, which is a bulk modulus of 113 GPa. Each 1% of volume changes a by 0.41%, b by 0.28% and c by 0.31%.", "The integral of the spin density's size, which is 0.58 μB per atom, changes by −0.80% when squeezed and by +0.67% when stretched, so d ln m/d ln V is 0.37.", "In this method a strain lowers the structure's energy, so it is mechanically unstable, and these results are for it with its symmetry kept.", "The remaining notes are on the crystal's structure and ground state.", "The ground state's bands, in r²SCAN, touch or overlap only slightly, and that functional can close a real gap."]}, "run_times": {"this_property": ["r²SCAN relaxation in a fixed cell, 6 runs (16 atoms, 420 k-points, spin-polarised): from 30 s (2 steps) to 1.9 min (5 steps) on 16 vCPUs, summing to 8.3 min."]}}